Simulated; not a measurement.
{"formula": "Mn3Ga", "space_group": "Fm-3m", "property": "optical response and colour of a metal", "method": {"name": "r²SCAN", "program": "dft", "known_error": "In our tests on 21 metals, its reflectance near 633 nm missed the measured one by 4 percentage points in the median, but by 19 to 28 in copper, TiN and AuAl₂, and in an earlier test by 38 in VN."}, "notes": ["The spectrum is that of independent particles, without local fields or spin–orbit coupling. The free electrons' damping isn't calculated, but taken as 0.1 eV. The transitions between bands are smeared by 0.1 eV, and their lifetimes, which would smooth peaks and dips, are left out.", "A reflectance is a flat surface's at normal incidence, and the colour is that of its mirror reflection in daylight. They and ε are means over polarisations. The film is free-standing and has that mean ε, and the sunlight is AM1.5G. The sphere is far smaller than the wavelength, and a value for a range is a mean over photon energy. The dip is the lowest clear local minimum from 390 to 750 nm, and its place is only rough.", "These are the figures of the magnetic order that is given, and can change much with that order. The plasma energy and colour can be far off if the moments are false.", "The lowest plasmon is taken as the first energy at which ε₁ rises through zero with an ε₂ under 2, or under 5 if that zero is sharp. The strongest peak of energy loss can lie far higher. Over 8 eV ε₁ often grazes zero, so the plasmon can be many eV wide, and another zero could have counted. Its energy hasn't been tested against measurement.", "The remaining notes are on the crystal's structure and ground state.", "r²SCAN can give a metal moments that are too large, or that the real one lacks, and can choose the wrong order.", "r²SCAN's large moments on Mn made several metals' volumes over 5% too large in our tests."], "caution": "The crystal's structure or ground state is in some doubt; see the notes after the results.", "structure": {"cell": {"a": 6.157}, "sites": [["Mn", "4a", 0, 0, 0], ["Mn", "8c", 0.25, 0.25, 0.25], ["Ga", "4b", 0.5, 0.5, 0.5]], "relaxed_in": "r²SCAN", "starting_structure": "a calculated one from the Materials Project"}, "values": {"unscreened_plasma_energy_of_free_electrons_eV": 4.39, "lowest_plasmon_eV": 14.69, "interband_onset_eV": null, "reflectance_percent": {"450 nm": 43, "550 nm": 35, "633 nm": 40, "650 nm": 41}, "permittivity_at_633_nm": {"ε1": 2.1, "ε2": 11}, "dip_in_reflectance": {"wavelength_nm": 510, "reflectance_percent": 33}, "interband_ε2": {"0.5 eV": 22, "0.75 eV": 19, "1 eV": 17, "1.25 eV": 23, "1.5 eV": 16, "2 eV": 10, "3 eV": 13, "5 eV": 11}, "colour_CIELAB": {"L*": 66, "a*": 8, "b*": -6, "C*": 10}, "sunlight_absorbed_by_an_opaque_piece_percent": 51, "daylight_through_a_10_nm_film_percent": 42, "absorption_of_a_small_sphere_in_water_um2_per_um3": {"400 to 700 nm": 14, "700 to 1350 nm": 8.0}, "mean_interband_ε2_from_800_to_2500_nm": 19}, "ground_state": {"method": "r²SCAN", "program": "dft", "energy_above_hull_meV_per_atom": 15, "magnetic_order": "ferrimagnetic"}, "notes_on_the_results": {"notes": ["The mean ε₁ first rises through zero at 1.04 eV, but with an ε₂ of 20 that is too damped to count as a plasmon. The lowest zero that is sharp, or has little loss, is the plasmon at 14.69 eV.", "Up to 8 eV, the mean ε₂ of the transitions between bands has local peaks of 24 at 1.3 eV and 16 at 4.2 eV. It is already over 1 at 0.3 eV, the lowest energy that is looked at, so no onset is given. A clear window, in which it stays under 1 just above the plasmon, is looked for only where the plasmon lies under 5 eV.", "Between 0.5 and 5 eV, a small sphere of it in water absorbs with its most prominent peak at 2.05 eV, where its cross-section for each volume is 15 μm² per μm³ and ε is 2.9 + 10i. By 5 eV that cross-section has risen further, to 49. The sphere's plasmon needs ε₁ near −3.5 and a small ε₂.", "The remaining notes are on the crystal's structure and ground state.", "The crystal lies 15 meV per atom above another structure of this formula, one from the Materials Project in space group I4/mmm."]}, "run_times": {"this_property": ["r²SCAN single point with independent-particle optics (4 atoms, 15×15×15 k-mesh, 66 bands, k·p interpolation between the k-points, spin-polarised): 61 s on 4 vCPUs (AMD EPYC)."]}}